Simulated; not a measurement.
{"material": "amorphous AlNbO₄ on GaN", "family": "amorphous insulators on GaN and silicon carbide", "design": {"channel": "GaN", "host": "Nb", "guest": "Al", "share": 0.5, "nitrogen": 0}, "what": "one periodic stack of amorphous AlNbO₄ and GaN(0001), with two interfaces", "formula": "Al19Ga120Nb19H18N120O85", "method": "Quenched from the melt with the learned potential PET-MAD, and partly relaxed in r²SCAN with the channel's inner planes held. The barriers use this stack's line-up, HSE06 edges for the channel, and dielectric-dependent PBE0 edges for the vibrating glass. The channel is two mirrored halves, whose backs are capped with hydrogen and face each other across a gap.", "check_against_measurements": {"summary": "Barriers for holes were compared with 18 photoemission values from three groups, mostly of simple oxides on GaN. A change of insulator within one group's values was 0.63 eV off, against 1.03 eV for predicting no change, but among the metal oxides alone it was hardly better than predicting no change. Barriers for electrons failed the same check (1.6 eV off, no better than no change), and oxynitrides, the interface's own dipole and the other properties are unchecked.", "properties": {"barrier for holes": {"bar": "missed, with an error in a change of 0.63 eV, where 0.5 was allowed and predicting no change gives 1.03", "least_change_taken_as_resolved": "0.65 eV"}}, "failed": {"barrier for electrons": "an error in a change of 1.63 eV, against a bar of 0.50 and 1.60 for predicting no change"}}, "known_limit": "Against 12 measured cases on GaN and SiC, ten of this method's conduction edges were within about 0.8 eV, as often high as low. MgO's was about 3 eV too low, and that of an oxide of Al and Ti 1.5 eV too high. So a change in the barrier for electrons between insulators was no better than predicting none.", "caveats": ["By our own rule, a cell is partly crystallised if its cations' strongest Bragg peak is over half a perfect crystal's. Glassy ones have 0.15 to 0.4 of it, and some lie between.", "The hybrid's gaps of these glasses can miss those of real films by about 2 eV either way. Silica's is 9.9 eV against a measured 8.9 (Afanas'ev and Stesmans, 2000), and MgO's barriers on GaN are 2.3 eV for holes and 0.1 for electrons, against a measured 1.2 and 2.8 (Supardan and colleagues, 2019)."], "against_photoemission": "This very pair wasn't compared. In the check's Al₂O₃ on GaN, the insulator's conduction edge over the channel's valence edge is 0.13 eV above the median of 3 series of measurements (whose values span 0.8 eV), and the barrier for holes is within 0.1 eV of the median of 2 series of measurements (whose values span 0.8 eV). In the check's Al₀.₆₄Ti₀.₃₆O₁.₆₈ on GaN, the insulator's conduction edge over the channel's valence edge is 1.55 eV above one group's measured value, and the barrier for holes is 0.66 eV above one group's measured value. This design may miss by another amount.", "quench_ps": 13.8, "partly_crystallised": false, "strongest_bragg_peak_of_the_cations": 0.379, "barriers_ev": {"electrons": 1.071, "holes": 1.64}, "r2scan_gap_at_one_k_point_ev": 2.223, "largest_force_left_ev_angstrom": 0.054, "structure_from_learned_potential": {"lattice_angstrom": [[9.567, 5.524, 0.0], [-9.567, 5.524, 0.0], [0.0, 0.0, 48.581]], "sites_fractional": [["Ga", 0.9944, 0.4951, 0.5756], ["Ga", 0.1568, 0.826, 0.5778], ["Ga", 0.9981, 0.9997, 0.5778], ["Ga", 0.1652, 0.3345, 0.5765], ["Ga", 0.3278, 0.6643, 0.579], ["Ga", 0.3347, 0.1625, 0.5807], ["Ga", 0.4913, 0.5005, 0.5793], ["Ga", 0.6604, 0.8303, 0.5759], ["Ga", 0.4891, 0.9906, 0.5767], ["Ga", 0.6639, 0.331, 0.5772], ["Ga", 0.8279, 0.6607, 0.5777], ["Ga", 0.8273, 0.1638, 0.5762], ["N", 0.1616, 0.6639, 0.5641], ["N", 0.324, 0.9948, 0.5644], ["N", 0.1689, 0.1661, 0.5656], ["N", 0.3299, 0.5002, 0.564], ["N", 0.4926, 0.8275, 0.5631], ["N", 0.4964, 0.3338, 0.5664], ["N", 0.6615, 0.6619, 0.5651], ["N", 0.8304, 0.9978, 0.5643], ["N", 0.6578, 0.1607, 0.5648], ["N", 0.8285, 0.4956, 0.5631], ["N", 0.9928, 0.8309, 0.5649], ["N", 0.9951, 0.3288, 0.5629], ["Ga", 0.167, 0.6669, 0.5243], ["Ga", 0.3318, 0.9996, 0.5245], ["Ga", 0.1679, 0.1666, 0.5249], ["Ga", 0.3334, 0.5007, 0.5242], ["Ga", 0.4983, 0.8322, 0.5238], ["Ga", 0.4988, 0.3334, 0.5252], ["Ga", 0.6658, 0.6653, 0.5245], ["Ga", 0.8333, 0.9997, 0.5241], ["Ga", 0.6653, 0.1658, 0.5242], ["Ga", 0.8329, 0.4996, 0.5237], ["Ga", 0.9993, 0.8331, 0.5245], ["Ga", 0.9998, 0.333, 0.5235], ["N", 0.0, 0.5, 0.5109], ["N", 0.1667, 0.8333, 0.5109], ["N", 0.0, 0.0, 0.5109], ["N", 0.1667, 0.3333, 0.5109], ["N", 0.3333, 0.6667, 0.5109], ["N", 0.3333, 0.1667, 0.5109], ["N", 0.5, 0.5, 0.5109], ["N", 0.6667, 0.8333, 0.5109], ["N", 0.5, 0.0, 0.5109], ["N", 0.6667, 0.3333, 0.5109], ["N", 0.8333, 0.6667, 0.5109], ["N", 0.8333, 0.1667, 0.5109], ["Ga", 0.0, 0.5, 0.4706], ["Ga", 0.1667, 0.8333, 0.4706], ["Ga", 0.0, 0.0, 0.4706], ["Ga", 0.1667, 0.3333, 0.4706], ["Ga", 0.3333, 0.6667, 0.4706], ["Ga", 0.3333, 0.1667, 0.4706], ["Ga", 0.5, 0.5, 0.4706], ["Ga", 0.6667, 0.8333, 0.4706], ["Ga", 0.5, 0.0, 0.4706], ["Ga", 0.6667, 0.3333, 0.4706], ["Ga", 0.8333, 0.6667, 0.4706], ["Ga", 0.8333, 0.1667, 0.4706], ["N", 0.1667, 0.6667, 0.4574], ["N", 0.3333, 1.0, 0.4574], ["N", 0.1667, 0.1667, 0.4574], ["N", 0.3333, 0.5, 0.4574], ["N", 0.5, 0.8333, 0.4574], ["N", 0.5, 0.3333, 0.4574], ["N", 0.6667, 0.6667, 0.4574], ["N", 0.8333, 1.0, 0.4574], ["N", 0.6667, 0.1667, 0.4574], ["N", 0.8333, 0.5, 0.4574], ["N", 0.0, 0.8333, 0.4574], ["N", 1.0, 0.3333, 0.4574], ["Ga", 0.1667, 0.6667, 0.4172], ["Ga", 0.3333, 1.0, 0.4172], ["Ga", 0.1667, 0.1667, 0.4172], ["Ga", 0.3333, 0.5, 0.4172], ["Ga", 0.5, 0.8333, 0.4172], ["Ga", 0.5, 0.3333, 0.4172], ["Ga", 0.6667, 0.6667, 0.4172], ["Ga", 0.8333, 1.0, 0.4172], ["Ga", 0.6667, 0.1667, 0.4172], ["Ga", 0.8333, 0.5, 0.4172], ["Ga", 0.0, 0.8333, 0.4172], ["Ga", 1.0, 0.3333, 0.4172], ["N", 0.0, 0.5, 0.404], ["N", 0.1667, 0.8333, 0.404], ["N", 0.0, 0.0, 0.404], ["N", 0.1667, 0.3333, 0.404], ["N", 0.3333, 0.6667, 0.404], ["N", 0.3333, 0.1667, 0.404], ["N", 0.5, 0.5, 0.404], ["N", 0.6667, 0.8333, 0.404], ["N", 0.5, 0.0, 0.404], ["N", 0.6667, 0.3333, 0.404], ["N", 0.8333, 0.6667, 0.404], ["N", 0.8333, 0.1667, 0.404], ["Ga", 0.0, 0.5, 0.3637], ["Ga", 0.1667, 0.8333, 0.3637], ["Ga", 0.0, 0.0, 0.3637], ["Ga", 0.1667, 0.3333, 0.3637], ["Ga", 0.3333, 0.6667, 0.3637], ["Ga", 0.3333, 0.1667, 0.3637], ["Ga", 0.5, 0.5, 0.3637], ["Ga", 0.6667, 0.8333, 0.3637], ["Ga", 0.5, 0.0, 0.3637], ["Ga", 0.6667, 0.3333, 0.3637], ["Ga", 0.8333, 0.6667, 0.3637], ["Ga", 0.8333, 0.1667, 0.3637], ["N", 0.1667, 0.6667, 0.3505], ["N", 0.3333, 1.0, 0.3505], ["N", 0.1667, 0.1667, 0.3505], ["N", 0.3333, 0.5, 0.3505], ["N", 0.5, 0.8333, 0.3505], ["N", 0.5, 0.3333, 0.3505], ["N", 0.6667, 0.6667, 0.3505], ["N", 0.8333, 1.0, 0.3505], ["N", 0.6667, 0.1667, 0.3505], ["N", 0.8333, 0.5, 0.3505], ["N", 0.0, 0.8333, 0.3505], ["N", 1.0, 0.3333, 0.3505], ["H", 0.3333, 1.0, 0.3295], ["H", 0.1667, 0.1667, 0.3295], ["H", 0.3333, 0.5, 0.3295], ["H", 0.5, 0.8333, 0.3295], ["H", 0.6667, 0.6667, 0.3295], ["H", 0.6667, 0.1667, 0.3295], ["H", 0.8333, 0.5, 0.3295], ["H", 0.0, 0.8333, 0.3295], ["H", 1.0, 0.3333, 0.3295], ["Ga", 0.0015, 0.5008, 0.9988], ["Ga", 0.1673, 0.8354, 0.9995], ["Ga", 0.0004, 0.9983, 0.0021], ["Ga", 0.1644, 0.3288, 0.0024], ["Ga", 0.339, 0.6757, 0.0007], ["Ga", 0.3339, 0.1648, 0.0002], ["Ga", 0.4956, 0.5022, 0.9972], ["Ga", 0.67, 0.8329, 0.0054], ["Ga", 0.4996, 0.0028, 0.0024], ["Ga", 0.6645, 0.3406, 0.9997], ["Ga", 0.8383, 0.675, 0.9991], ["Ga", 0.8271, 0.1592, 0.9969], ["N", 0.1672, 0.6662, 0.0125], ["N", 0.3342, 0.001, 0.0147], ["N", 0.1685, 0.164, 0.0143], ["N", 0.3306, 0.5015, 0.0126], ["N", 0.5036, 0.8387, 0.0154], ["N", 0.4968, 0.3374, 0.0126], ["N", 0.6649, 0.6606, 0.0132], ["N", 0.836, 0.0038, 0.0146], ["N", 0.6683, 0.1733, 0.012], ["N", 0.8359, 0.504, 0.0124], ["N", 0.0018, 0.8331, 0.0144], ["N", 0.9943, 0.3293, 0.0115], ["Ga", 0.1664, 0.6667, 0.0529], ["Ga", 0.3329, 0.0, 0.0539], ["Ga", 0.1674, 0.1657, 0.054], ["Ga", 0.334, 0.5006, 0.0531], ["Ga", 0.4997, 0.834, 0.0547], ["Ga", 0.4995, 0.3341, 0.0529], ["Ga", 0.6664, 0.6638, 0.0535], ["Ga", 0.8347, 0.0021, 0.0541], ["Ga", 0.6678, 0.1682, 0.0528], ["Ga", 0.834, 0.5009, 0.0527], ["Ga", 0.0003, 0.8326, 0.0538], ["Ga", 0.9981, 0.3327, 0.0526], ["N", 0.0, 0.5, 0.0666], ["N", 0.1667, 0.8333, 0.0666], ["N", 0.0, 0.0, 0.0666], ["N", 0.1667, 0.3333, 0.0666], ["N", 0.3333, 0.6667, 0.0666], ["N", 0.3333, 0.1667, 0.0666], ["N", 0.5, 0.5, 0.0666], ["N", 0.6667, 0.8333, 0.0666], ["N", 0.5, 0.0, 0.0666], ["N", 0.6667, 0.3333, 0.0666], ["N", 0.8333, 0.6667, 0.0666], ["N", 0.8333, 0.1667, 0.0666], ["Ga", 0.0, 0.5, 0.1069], ["Ga", 0.1667, 0.8333, 0.1069], ["Ga", 0.0, 0.0, 0.1069], ["Ga", 0.1667, 0.3333, 0.1069], ["Ga", 0.3333, 0.6667, 0.1069], ["Ga", 0.3333, 0.1667, 0.1069], ["Ga", 0.5, 0.5, 0.1069], ["Ga", 0.6667, 0.8333, 0.1069], ["Ga", 0.5, 0.0, 0.1069], ["Ga", 0.6667, 0.3333, 0.1069], ["Ga", 0.8333, 0.6667, 0.1069], ["Ga", 0.8333, 0.1667, 0.1069], ["N", 0.1667, 0.6667, 0.1201], ["N", 0.3333, 1.0, 0.1201], ["N", 0.1667, 0.1667, 0.1201], ["N", 0.3333, 0.5, 0.1201], ["N", 0.5, 0.8333, 0.1201], ["N", 0.5, 0.3333, 0.1201], ["N", 0.6667, 0.6667, 0.1201], ["N", 0.8333, 1.0, 0.1201], ["N", 0.6667, 0.1667, 0.1201], ["N", 0.8333, 0.5, 0.1201], ["N", 0.0, 0.8333, 0.1201], ["N", 1.0, 0.3333, 0.1201], ["Ga", 0.1667, 0.6667, 0.1604], ["Ga", 0.3333, 1.0, 0.1604], ["Ga", 0.1667, 0.1667, 0.1604], ["Ga", 0.3333, 0.5, 0.1604], ["Ga", 0.5, 0.8333, 0.1604], ["Ga", 0.5, 0.3333, 0.1604], ["Ga", 0.6667, 0.6667, 0.1604], ["Ga", 0.8333, 1.0, 0.1604], ["Ga", 0.6667, 0.1667, 0.1604], ["Ga", 0.8333, 0.5, 0.1604], ["Ga", 0.0, 0.8333, 0.1604], ["Ga", 1.0, 0.3333, 0.1604], ["N", 0.0, 0.5, 0.1736], ["N", 0.1667, 0.8333, 0.1736], ["N", 0.0, 0.0, 0.1736], ["N", 0.1667, 0.3333, 0.1736], ["N", 0.3333, 0.6667, 0.1736], ["N", 0.3333, 0.1667, 0.1736], ["N", 0.5, 0.5, 0.1736], ["N", 0.6667, 0.8333, 0.1736], ["N", 0.5, 0.0, 0.1736], ["N", 0.6667, 0.3333, 0.1736], ["N", 0.8333, 0.6667, 0.1736], ["N", 0.8333, 0.1667, 0.1736], ["Ga", 0.0, 0.5, 0.2138], ["Ga", 0.1667, 0.8333, 0.2138], ["Ga", 0.0, 0.0, 0.2138], ["Ga", 0.1667, 0.3333, 0.2138], ["Ga", 0.3333, 0.6667, 0.2138], ["Ga", 0.3333, 0.1667, 0.2138], ["Ga", 0.5, 0.5, 0.2138], ["Ga", 0.6667, 0.8333, 0.2138], ["Ga", 0.5, 0.0, 0.2138], ["Ga", 0.6667, 0.3333, 0.2138], ["Ga", 0.8333, 0.6667, 0.2138], ["Ga", 0.8333, 0.1667, 0.2138], ["N", 0.1667, 0.6667, 0.227], ["N", 0.3333, 1.0, 0.227], ["N", 0.1667, 0.1667, 0.227], ["N", 0.3333, 0.5, 0.227], ["N", 0.5, 0.8333, 0.227], ["N", 0.5, 0.3333, 0.227], ["N", 0.6667, 0.6667, 0.227], ["N", 0.8333, 1.0, 0.227], ["N", 0.6667, 0.1667, 0.227], ["N", 0.8333, 0.5, 0.227], ["N", 0.0, 0.8333, 0.227], ["N", 1.0, 0.3333, 0.227], ["H", 0.3333, 1.0, 0.248], ["H", 0.1667, 0.1667, 0.248], ["H", 0.3333, 0.5, 0.248], ["H", 0.5, 0.8333, 0.248], ["H", 0.6667, 0.6667, 0.248], ["H", 0.6667, 0.1667, 0.248], ["H", 0.8333, 0.5, 0.248], ["H", 0.0, 0.8333, 0.248], ["H", 1.0, 0.3333, 0.248], ["O", 0.6458, 0.0441, 0.9131], ["O", 0.1371, 0.8196, 0.6166], ["Nb", 0.5608, 0.2497, 0.7817], ["O", 0.5332, 0.9721, 0.869], ["O", 0.0024, 0.3297, 0.6519], ["Nb", 0.4576, 0.877, 0.7799], ["Al", 0.9992, 0.1892, 0.6284], ["O", 0.9756, 0.9637, 0.9653], ["O", 0.6064, 0.4653, 0.91], ["O", 0.9776, 0.695, 0.874], ["Nb", 0.7942, 0.5778, 0.8855], ["O", 0.2577, 0.8695, 0.8586], ["O", 0.5057, 0.7082, 0.8622], ["O", 0.3943, 0.7131, 0.9644], ["Nb", 0.8291, 0.3328, 0.6391], ["Nb", 0.5357, 0.5913, 0.8397], ["Al", 0.1965, 0.7773, 0.7362], ["Al", 0.3724, 0.2018, 0.6543], ["O", 0.8599, 0.6865, 0.9609], ["O", 0.258, 0.7231, 0.7087], ["O", 0.9964, 0.4916, 0.6138], ["O", 0.6701, 0.8205, 0.9678], ["O", 0.5277, 0.3701, 0.6503], ["O", 0.342, 0.9443, 0.9136], ["O", 0.4451, 0.1513, 0.6838], ["O", 0.5259, 0.2001, 0.9212], ["Al", 0.6972, 0.4988, 0.6378], ["O", 0.4029, 0.4925, 0.7546], ["Nb", 0.5846, 0.8912, 0.9469], ["O", 0.8482, 0.5073, 0.6544], ["O", 0.4816, 0.4702, 0.7005], ["O", 0.1465, 0.3435, 0.6139], ["Nb", 0.5146, 0.8422, 0.6388], ["O", 0.6581, 0.9836, 0.658], ["Al", 0.1761, 0.5904, 0.6856], ["O", 0.0046, 0.0331, 0.6157], ["O", 0.0755, 0.9009, 0.913], ["O", 0.9689, 0.3043, 0.9193], ["O", 0.6267, 0.8274, 0.6126], ["O", 0.3689, 0.8917, 0.6608], ["O", 0.3628, 0.1347, 0.6176], ["Al", 0.7949, 0.7446, 0.6788], ["O", 0.8035, 0.3988, 0.7232], ["Nb", 0.5334, 0.3008, 0.8463], ["Al", 0.9913, 0.6723, 0.6381], ["Al", 0.3913, 0.5928, 0.9405], ["O", 0.463, 0.272, 0.7504], ["O", 0.4952, 0.1387, 0.8199], ["O", 0.1938, 0.862, 0.9635], ["O", 0.5502, 0.3773, 0.8089], ["Nb", 0.9189, 0.8808, 0.9315], ["O", 0.7822, 0.9475, 0.8657], ["O", 0.7038, 0.3886, 0.8633], ["O", 0.8154, 0.6491, 0.7064], ["Nb", 0.3861, 0.365, 0.7291], ["O", 0.9509, 0.8008, 0.658], ["O", 0.7028, 0.6243, 0.8587], ["O", 0.6921, 0.3407, 0.6154], ["O", 0.5805, 0.9964, 0.7088], ["Al", 0.341, 0.9962, 0.9487], ["O", 0.6664, 0.3963, 0.9626], ["O", 0.2448, 0.4887, 0.668], ["O", 0.3131, 0.2925, 0.918], ["O", 0.8888, 0.1678, 0.7015], ["Al", 0.0479, 0.9776, 0.648], ["Nb", 0.829, 0.5664, 0.7367], ["Al", 0.4243, 0.9851, 0.8428], ["Nb", 0.4979, 0.3378, 0.9348], ["O", 0.8719, 0.498, 0.9152], ["O", 0.7804, 0.1015, 0.9604], ["O", 0.4575, 0.4911, 0.9584], ["O", 0.2857, 0.3, 0.6641], ["O", 0.6764, 0.6925, 0.8105], ["O", 0.2159, 0.4838, 0.9293], ["O", 0.8306, 0.6326, 0.6146], ["Nb", 0.6294, 0.8786, 0.8837], ["O", 0.8429, 0.1823, 0.6144], ["O", 0.7377, 0.3544, 0.7762], ["O", 0.4912, 0.9873, 0.9635], ["O", 0.502, 0.7431, 0.9187], ["O", 0.2811, 0.7752, 0.7668], ["O", 0.9965, 0.0986, 0.9192], ["Nb", 0.4495, 0.5038, 0.6558], ["O", 0.6901, 0.5848, 0.7589], ["O", 0.5679, 0.7931, 0.7687], ["O", 0.7535, 0.2596, 0.6725], ["O", 0.4615, 0.5073, 0.6175], ["Al", 0.1532, 0.5079, 0.6321], ["O", 0.4797, 0.6925, 0.6623], ["Nb", 0.5663, 0.6286, 0.7789], ["O", 0.308, 0.6486, 0.6165], ["Al", 0.8344, 0.5244, 0.9492], ["O", 0.7588, 0.922, 0.9209], ["O", 0.979, 0.5008, 0.9605], ["O", 0.4219, 0.5501, 0.8071], ["Al", 0.0355, 0.4892, 0.9248], ["O", 0.4426, 0.4038, 0.8554], ["O", 0.0527, 0.4268, 0.7015], ["Al", 0.5043, 0.0698, 0.8972], ["Nb", 0.4129, 0.9815, 0.6966], ["O", 0.4427, 0.9428, 0.6132], ["O", 0.366, 0.1599, 0.9628], ["O", 0.0169, 0.6811, 0.7445], ["Al", 0.8657, 0.3149, 0.7022], ["O", 0.1942, 0.2716, 0.717], ["O", 0.0215, 0.1171, 0.6618], ["O", 0.1375, 0.2693, 0.9661], ["O", 0.4362, 0.8744, 0.8169], ["Al", 0.3004, 0.952, 0.6319], ["Nb", 0.146, 0.2795, 0.9293], ["Al", 0.7341, 0.0037, 0.6916], ["O", 0.2181, 0.0216, 0.6562], ["Al", 0.8385, 0.122, 0.9253], ["O", 0.1463, 0.6505, 0.9067], ["Nb", 0.1611, 0.808, 0.8912], ["Nb", 0.1085, 0.2878, 0.6839], ["O", 0.5325, 0.0621, 0.7704], ["O", 0.4443, 0.135, 0.8687], ["O", 0.7753, 0.8741, 0.6931], ["O", 0.1154, 0.6266, 0.6555], ["O", 0.8031, 0.7138, 0.9105], ["O", 0.2878, 0.9538, 0.7256], ["O", 0.6628, 0.6176, 0.6576]]}, "structure_after_r2scan": {"lattice_angstrom": [[9.567, 5.524, 0.0], [-9.567, 5.524, 0.0], [0.0, 0.0, 48.581]], "sites_fractional": [["Ga", 0.9976, 0.4962, 0.5755], ["Ga", 0.16, 0.8275, 0.5777], ["Ga", 0.001, 0.0008, 0.5779], ["Ga", 0.1679, 0.3353, 0.5762], ["Ga", 0.3307, 0.6657, 0.5786], ["Ga", 0.3376, 0.1636, 0.5804], ["Ga", 0.4938, 0.5016, 0.5792], ["Ga", 0.6633, 0.8318, 0.5758], ["Ga", 0.4925, 0.9919, 0.5765], ["Ga", 0.667, 0.3321, 0.5772], ["Ga", 0.8311, 0.6619, 0.5777], ["Ga", 0.8308, 0.165, 0.5762], ["N", 0.1641, 0.6652, 0.5641], ["N", 0.327, 0.9959, 0.5643], ["N", 0.1714, 0.1668, 0.5654], ["N", 0.3326, 0.5012, 0.5638], ["N", 0.4954, 0.8287, 0.563], ["N", 0.4996, 0.3351, 0.5664], ["N", 0.6642, 0.6632, 0.5652], ["N", 0.8335, 0.9991, 0.5643], ["N", 0.6612, 0.162, 0.5648], ["N", 0.8315, 0.4968, 0.5632], ["N", 0.9957, 0.8321, 0.5649], ["N", 0.9978, 0.33, 0.5629], ["Ga", 0.1672, 0.667, 0.5242], ["Ga", 0.3321, 0.9997, 0.5244], ["Ga", 0.1681, 0.1668, 0.5249], ["Ga", 0.3337, 0.5009, 0.5242], ["Ga", 0.4986, 0.8323, 0.5237], ["Ga", 0.4993, 0.3337, 0.5252], ["Ga", 0.6661, 0.6655, 0.5246], ["Ga", 0.8338, 0.0, 0.5241], ["Ga", 0.6658, 0.166, 0.5242], ["Ga", 0.8333, 0.4998, 0.5237], ["Ga", 0.9995, 0.8332, 0.5245], ["Ga", 0.0, 0.3332, 0.5235], ["N", 0.0, 0.5, 0.5109], ["N", 0.1667, 0.8333, 0.5109], ["N", 0.0, 0.0, 0.5109], ["N", 0.1667, 0.3333, 0.5109], ["N", 0.3333, 0.6667, 0.5109], ["N", 0.3333, 0.1667, 0.5109], ["N", 0.5, 0.5, 0.5109], ["N", 0.6667, 0.8333, 0.5109], ["N", 0.5, 0.0, 0.5109], ["N", 0.6667, 0.3333, 0.5109], ["N", 0.8333, 0.6667, 0.5109], ["N", 0.8333, 0.1667, 0.5109], ["Ga", 0.0, 0.5, 0.4706], ["Ga", 0.1667, 0.8333, 0.4706], ["Ga", 0.0, 0.0, 0.4706], ["Ga", 0.1667, 0.3333, 0.4706], ["Ga", 0.3333, 0.6667, 0.4706], ["Ga", 0.3333, 0.1667, 0.4706], ["Ga", 0.5, 0.5, 0.4706], ["Ga", 0.6667, 0.8333, 0.4706], ["Ga", 0.5, 0.0, 0.4706], ["Ga", 0.6667, 0.3333, 0.4706], ["Ga", 0.8333, 0.6667, 0.4706], ["Ga", 0.8333, 0.1667, 0.4706], ["N", 0.1667, 0.6667, 0.4574], ["N", 0.3333, 1.0, 0.4574], ["N", 0.1667, 0.1667, 0.4574], ["N", 0.3333, 0.5, 0.4574], ["N", 0.5, 0.8333, 0.4574], ["N", 0.5, 0.3333, 0.4574], ["N", 0.6667, 0.6667, 0.4574], ["N", 0.8333, 1.0, 0.4574], ["N", 0.6667, 0.1667, 0.4574], ["N", 0.8333, 0.5, 0.4574], ["N", 0.0, 0.8333, 0.4574], ["N", 1.0, 0.3333, 0.4574], ["Ga", 0.1667, 0.6667, 0.4172], ["Ga", 0.3333, 1.0, 0.4172], ["Ga", 0.1667, 0.1667, 0.4172], ["Ga", 0.3333, 0.5, 0.4172], ["Ga", 0.5, 0.8333, 0.4172], ["Ga", 0.5, 0.3333, 0.4172], ["Ga", 0.6667, 0.6667, 0.4172], ["Ga", 0.8333, 1.0, 0.4172], ["Ga", 0.6667, 0.1667, 0.4172], ["Ga", 0.8333, 0.5, 0.4172], ["Ga", 0.0, 0.8333, 0.4172], ["Ga", 1.0, 0.3333, 0.4172], ["N", 0.0, 0.5, 0.404], ["N", 0.1667, 0.8333, 0.404], ["N", 0.0, 0.0, 0.404], ["N", 0.1667, 0.3333, 0.404], ["N", 0.3333, 0.6667, 0.404], ["N", 0.3333, 0.1667, 0.404], ["N", 0.5, 0.5, 0.404], ["N", 0.6667, 0.8333, 0.404], ["N", 0.5, 0.0, 0.404], ["N", 0.6667, 0.3333, 0.404], ["N", 0.8333, 0.6667, 0.404], ["N", 0.8333, 0.1667, 0.404], ["Ga", 0.0, 0.5, 0.3637], ["Ga", 0.1667, 0.8333, 0.3637], ["Ga", 0.0, 0.0, 0.3637], ["Ga", 0.1667, 0.3333, 0.3637], ["Ga", 0.3333, 0.6667, 0.3637], ["Ga", 0.3333, 0.1667, 0.3637], ["Ga", 0.5, 0.5, 0.3637], ["Ga", 0.6667, 0.8333, 0.3637], ["Ga", 0.5, 0.0, 0.3637], ["Ga", 0.6667, 0.3333, 0.3637], ["Ga", 0.8333, 0.6667, 0.3637], ["Ga", 0.8333, 0.1667, 0.3637], ["N", 0.1667, 0.6667, 0.3505], ["N", 0.3333, 1.0, 0.3505], ["N", 0.1667, 0.1667, 0.3505], ["N", 0.3333, 0.5, 0.3505], ["N", 0.5, 0.8333, 0.3505], ["N", 0.5, 0.3333, 0.3505], ["N", 0.6667, 0.6667, 0.3505], ["N", 0.8333, 1.0, 0.3505], ["N", 0.6667, 0.1667, 0.3505], ["N", 0.8333, 0.5, 0.3505], ["N", 0.0, 0.8333, 0.3505], ["N", 1.0, 0.3333, 0.3505], ["H", 0.3333, 1.0, 0.3295], ["H", 0.1667, 0.1667, 0.3295], ["H", 0.3333, 0.5, 0.3295], ["H", 0.5, 0.8333, 0.3295], ["H", 0.6667, 0.6667, 0.3295], ["H", 0.6667, 0.1667, 0.3295], ["H", 0.8333, 0.5, 0.3295], ["H", 0.0, 0.8333, 0.3295], ["H", 1.0, 0.3333, 0.3295], ["Ga", 0.0043, 0.5024, 0.9989], ["Ga", 0.1695, 0.8368, 0.9992], ["Ga", 0.0023, 0.9997, 0.0018], ["Ga", 0.1663, 0.3296, 0.0022], ["Ga", 0.3412, 0.6769, 0.0005], ["Ga", 0.3365, 0.1665, 0.9999], ["Ga", 0.4977, 0.5036, 0.9973], ["Ga", 0.6717, 0.8344, 0.0052], ["Ga", 0.5021, 0.0042, 0.0024], ["Ga", 0.6675, 0.3424, 0.9997], ["Ga", 0.8402, 0.6767, 0.9986], ["Ga", 0.8298, 0.1607, 0.997], ["N", 0.17, 0.6681, 0.0124], ["N", 0.3364, 0.0026, 0.0145], ["N", 0.1707, 0.1651, 0.014], ["N", 0.3327, 0.5027, 0.0124], ["N", 0.5057, 0.8399, 0.0153], ["N", 0.4996, 0.3391, 0.0124], ["N", 0.6672, 0.6624, 0.013], ["N", 0.838, 0.0048, 0.0145], ["N", 0.6708, 0.1748, 0.0119], ["N", 0.8386, 0.5063, 0.0122], ["N", 0.0036, 0.8342, 0.0141], ["N", 0.9967, 0.3306, 0.0115], ["Ga", 0.1668, 0.667, 0.0529], ["Ga", 0.3331, 0.0002, 0.0538], ["Ga", 0.1676, 0.1658, 0.0539], ["Ga", 0.3341, 0.5008, 0.0531], ["Ga", 0.4999, 0.8342, 0.0547], ["Ga", 0.4997, 0.3342, 0.0528], ["Ga", 0.6668, 0.6641, 0.0534], ["Ga", 0.835, 0.0022, 0.0541], ["Ga", 0.668, 0.1684, 0.0528], ["Ga", 0.8344, 0.5014, 0.0527], ["Ga", 0.0004, 0.8328, 0.0536], ["Ga", 0.9984, 0.3327, 0.0527], ["N", 0.0, 0.5, 0.0666], ["N", 0.1667, 0.8333, 0.0666], ["N", 0.0, 0.0, 0.0666], ["N", 0.1667, 0.3333, 0.0666], ["N", 0.3333, 0.6667, 0.0666], ["N", 0.3333, 0.1667, 0.0666], ["N", 0.5, 0.5, 0.0666], ["N", 0.6667, 0.8333, 0.0666], ["N", 0.5, 0.0, 0.0666], ["N", 0.6667, 0.3333, 0.0666], ["N", 0.8333, 0.6667, 0.0666], ["N", 0.8333, 0.1667, 0.0666], ["Ga", 0.0, 0.5, 0.1069], ["Ga", 0.1667, 0.8333, 0.1069], ["Ga", 0.0, 0.0, 0.1069], ["Ga", 0.1667, 0.3333, 0.1069], ["Ga", 0.3333, 0.6667, 0.1069], ["Ga", 0.3333, 0.1667, 0.1069], ["Ga", 0.5, 0.5, 0.1069], ["Ga", 0.6667, 0.8333, 0.1069], ["Ga", 0.5, 0.0, 0.1069], ["Ga", 0.6667, 0.3333, 0.1069], ["Ga", 0.8333, 0.6667, 0.1069], ["Ga", 0.8333, 0.1667, 0.1069], ["N", 0.1667, 0.6667, 0.1201], ["N", 0.3333, 1.0, 0.1201], ["N", 0.1667, 0.1667, 0.1201], ["N", 0.3333, 0.5, 0.1201], ["N", 0.5, 0.8333, 0.1201], ["N", 0.5, 0.3333, 0.1201], ["N", 0.6667, 0.6667, 0.1201], ["N", 0.8333, 1.0, 0.1201], ["N", 0.6667, 0.1667, 0.1201], ["N", 0.8333, 0.5, 0.1201], ["N", 0.0, 0.8333, 0.1201], ["N", 1.0, 0.3333, 0.1201], ["Ga", 0.1667, 0.6667, 0.1604], ["Ga", 0.3333, 1.0, 0.1604], ["Ga", 0.1667, 0.1667, 0.1604], ["Ga", 0.3333, 0.5, 0.1604], ["Ga", 0.5, 0.8333, 0.1604], ["Ga", 0.5, 0.3333, 0.1604], ["Ga", 0.6667, 0.6667, 0.1604], ["Ga", 0.8333, 1.0, 0.1604], ["Ga", 0.6667, 0.1667, 0.1604], ["Ga", 0.8333, 0.5, 0.1604], ["Ga", 0.0, 0.8333, 0.1604], ["Ga", 1.0, 0.3333, 0.1604], ["N", 0.0, 0.5, 0.1736], ["N", 0.1667, 0.8333, 0.1736], ["N", 0.0, 0.0, 0.1736], ["N", 0.1667, 0.3333, 0.1736], ["N", 0.3333, 0.6667, 0.1736], ["N", 0.3333, 0.1667, 0.1736], ["N", 0.5, 0.5, 0.1736], ["N", 0.6667, 0.8333, 0.1736], ["N", 0.5, 0.0, 0.1736], ["N", 0.6667, 0.3333, 0.1736], ["N", 0.8333, 0.6667, 0.1736], ["N", 0.8333, 0.1667, 0.1736], ["Ga", 0.0, 0.5, 0.2138], ["Ga", 0.1667, 0.8333, 0.2138], ["Ga", 0.0, 0.0, 0.2138], ["Ga", 0.1667, 0.3333, 0.2138], ["Ga", 0.3333, 0.6667, 0.2138], ["Ga", 0.3333, 0.1667, 0.2138], ["Ga", 0.5, 0.5, 0.2138], ["Ga", 0.6667, 0.8333, 0.2138], ["Ga", 0.5, 0.0, 0.2138], ["Ga", 0.6667, 0.3333, 0.2138], ["Ga", 0.8333, 0.6667, 0.2138], ["Ga", 0.8333, 0.1667, 0.2138], ["N", 0.1667, 0.6667, 0.227], ["N", 0.3333, 1.0, 0.227], ["N", 0.1667, 0.1667, 0.227], ["N", 0.3333, 0.5, 0.227], ["N", 0.5, 0.8333, 0.227], ["N", 0.5, 0.3333, 0.227], ["N", 0.6667, 0.6667, 0.227], ["N", 0.8333, 1.0, 0.227], ["N", 0.6667, 0.1667, 0.227], ["N", 0.8333, 0.5, 0.227], ["N", 0.0, 0.8333, 0.227], ["N", 1.0, 0.3333, 0.227], ["H", 0.3333, 1.0, 0.248], ["H", 0.1667, 0.1667, 0.248], ["H", 0.3333, 0.5, 0.248], ["H", 0.5, 0.8333, 0.248], ["H", 0.6667, 0.6667, 0.248], ["H", 0.6667, 0.1667, 0.248], ["H", 0.8333, 0.5, 0.248], ["H", 0.0, 0.8333, 0.248], ["H", 1.0, 0.3333, 0.248], ["O", 0.6523, 0.0483, 0.9133], ["O", 0.143, 0.8225, 0.6165], ["Nb", 0.5779, 0.2859, 0.7829], ["O", 0.543, 0.9816, 0.8687], ["O", 0.0119, 0.3334, 0.652], ["Nb", 0.4823, 0.9164, 0.779], ["Al", 0.0069, 0.192, 0.6287], ["O", 0.9815, 0.9681, 0.9649], ["O", 0.6148, 0.4724, 0.9102], ["O", 0.9883, 0.6988, 0.8735], ["Nb", 0.8059, 0.5819, 0.8851], ["O", 0.2677, 0.8769, 0.8588], ["O", 0.5295, 0.7194, 0.8608], ["O", 0.3979, 0.7149, 0.9641], ["Nb", 0.8378, 0.3362, 0.6387], ["Nb", 0.5517, 0.5976, 0.8377], ["Al", 0.2093, 0.7898, 0.7357], ["Al", 0.3803, 0.2057, 0.6539], ["O", 0.8629, 0.6897, 0.96], ["O", 0.2692, 0.7311, 0.7086], ["O", 0.0035, 0.4932, 0.6137], ["O", 0.6746, 0.8248, 0.9675], ["O", 0.5349, 0.3755, 0.6497], ["O", 0.3509, 0.9493, 0.9138], ["O", 0.4611, 0.1533, 0.6812], ["O", 0.5342, 0.2077, 0.9207], ["Al", 0.707, 0.5036, 0.6384], ["O", 0.4218, 0.547, 0.7517], ["Nb", 0.5885, 0.8939, 0.9465], ["O", 0.8574, 0.5113, 0.6545], ["O", 0.4877, 0.4762, 0.7003], ["O", 0.1526, 0.3456, 0.6136], ["Nb", 0.5235, 0.8487, 0.6391], ["O", 0.6657, 0.9893, 0.6585], ["Al", 0.1877, 0.5988, 0.6853], ["O", 0.0111, 0.0352, 0.6158], ["O", 0.0814, 0.9043, 0.9124], ["O", 0.975, 0.308, 0.9191], ["O", 0.6344, 0.8353, 0.6124], ["O", 0.3743, 0.8909, 0.6603], ["O", 0.3678, 0.1379, 0.6172], ["Al", 0.804, 0.7476, 0.6801], ["O", 0.8223, 0.4104, 0.7226], ["Nb", 0.5478, 0.3162, 0.8489], ["Al", 0.9989, 0.6764, 0.6384], ["Al", 0.3971, 0.5961, 0.9402], ["O", 0.4641, 0.3056, 0.7559], ["O", 0.5054, 0.164, 0.8206], ["O", 0.1965, 0.8627, 0.9631], ["O", 0.5871, 0.4103, 0.8128], ["Nb", 0.9245, 0.8827, 0.9313], ["O", 0.7946, 0.9671, 0.8653], ["O", 0.7167, 0.3854, 0.8666], ["O", 0.8237, 0.6516, 0.7076], ["Nb", 0.3967, 0.3994, 0.7313], ["O", 0.9587, 0.8039, 0.6585], ["O", 0.7153, 0.6142, 0.8558], ["O", 0.6998, 0.343, 0.6153], ["O", 0.5889, 0.9992, 0.7095], ["Al", 0.345, 0.9977, 0.9489], ["O", 0.6736, 0.3995, 0.9625], ["O", 0.2548, 0.4956, 0.6672], ["O", 0.3205, 0.2974, 0.9182], ["O", 0.8997, 0.1738, 0.7016], ["Al", 0.0552, 0.9809, 0.6483], ["Nb", 0.8414, 0.5712, 0.7383], ["Al", 0.4342, 0.0023, 0.8431], ["Nb", 0.5053, 0.3438, 0.9348], ["O", 0.8824, 0.5055, 0.9152], ["O", 0.7857, 0.1048, 0.9603], ["O", 0.4644, 0.4959, 0.9584], ["O", 0.2935, 0.3042, 0.6642], ["O", 0.6926, 0.7219, 0.8104], ["O", 0.2217, 0.4877, 0.9289], ["O", 0.8372, 0.6349, 0.6147], ["Nb", 0.6412, 0.8887, 0.8829], ["O", 0.8508, 0.1853, 0.6144], ["O", 0.75, 0.4045, 0.7723], ["O", 0.4952, 0.9889, 0.9635], ["O", 0.5065, 0.7467, 0.9184], ["O", 0.3076, 0.8076, 0.7656], ["O", 0.0024, 0.1017, 0.9188], ["Nb", 0.459, 0.5093, 0.6557], ["O", 0.7025, 0.6138, 0.758], ["O", 0.5951, 0.8356, 0.7694], ["O", 0.7654, 0.2656, 0.6723], ["O", 0.4669, 0.5127, 0.6173], ["Al", 0.1613, 0.5119, 0.6321], ["O", 0.4898, 0.6982, 0.662], ["Nb", 0.5899, 0.6652, 0.7777], ["O", 0.3135, 0.6527, 0.6161], ["Al", 0.8412, 0.5275, 0.949], ["O", 0.7653, 0.9259, 0.9206], ["O", 0.9855, 0.5045, 0.9605], ["O", 0.4433, 0.5567, 0.8048], ["Al", 0.0454, 0.4946, 0.9249], ["O", 0.4481, 0.4121, 0.8555], ["O", 0.0653, 0.4343, 0.7008], ["Al", 0.5125, 0.076, 0.8973], ["Nb", 0.4233, 0.9856, 0.6957], ["O", 0.4508, 0.9485, 0.6131], ["O", 0.3713, 0.162, 0.9626], ["O", 0.0301, 0.6888, 0.7448], ["Al", 0.879, 0.3224, 0.7017], ["O", 0.2088, 0.2957, 0.7179], ["O", 0.0312, 0.1217, 0.6621], ["O", 0.1441, 0.2738, 0.9656], ["O", 0.4545, 0.9044, 0.8157], ["Al", 0.3074, 0.955, 0.6319], ["Nb", 0.1517, 0.2831, 0.9288], ["Al", 0.7425, 0.0081, 0.6923], ["O", 0.226, 0.0248, 0.6562], ["Al", 0.8456, 0.1254, 0.9255], ["O", 0.1558, 0.6559, 0.9065], ["Nb", 0.1706, 0.8139, 0.8913], ["Nb", 0.1204, 0.2949, 0.6838], ["O", 0.557, 0.1052, 0.7705], ["O", 0.4504, 0.1413, 0.869], ["O", 0.7846, 0.879, 0.6933], ["O", 0.1232, 0.6307, 0.6554], ["O", 0.8104, 0.7221, 0.9084], ["O", 0.2959, 0.9643, 0.7235], ["O", 0.6724, 0.6219, 0.6583]]}, "definitions": "The barrier for holes is the channel's valence edge less the insulator's, and that for electrons is the insulator's conduction edge less the channel's. By our own rule, the glass's valence edge passes over one filled level for every 20 anions, which in oxides usually puts it 0.2 to 0.7 eV under the highest, and with nitrogen can put it further. Its conduction edge passes over up to as many empty levels that are spread over fewer than ten atoms.", "run_times": ["r²SCAN and HSE06 on the channel's crystal (4 atoms): 11 s on 16 vCPUs (Intel Xeon).", "melt, quench and vibrations of the glass with PET-MAD, 6 runs (108 atoms): 1,263 to 2,820 s each on 4 vCPUs (AMD EPYC, Intel Xeon).", "r²SCAN relaxation of the glass in the DFT code, 6 runs (108 atoms): 169 to 514 s each on 16 vCPUs (AMD EPYC, Intel Xeon).", "levels of the glass in the DFT code, once with HSE06 and twice with dielectric-dependent PBE0, 6 runs (108 atoms): 266 to 486 s each on 16 vCPUs (AMD EPYC, Intel Xeon).", "melt and quench of the insulator on the channel with PET-MAD, 10 runs (291 atoms): 1,407 to 2,378 s each on 16 vCPUs (AMD EPYC).", "r²SCAN relaxation of the stack in the DFT code, 10 runs (381 atoms): 387 to 877 s each on 16 vCPUs (AMD EPYC, Intel Xeon)."]}